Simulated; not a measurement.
{"property": "energy of a planar fault", "host": "BeO", "host_structure": "wurtzite", "fault": "extrinsic stacking fault on (0 0 0 1)", "series": ["The extrinsic stacking fault on (0 0 0 1) in wurtzite crystals", "Planar faults in wurtzite BeO"], "definition": "The energy is the excess over the perfect crystal, for each unit of the fault's area.", "method": "r²SCAN, with plane waves and PAW, in a periodic cell of 46 atoms with no vacuum, and one fault in its 50 Å. The stacking defines the structure, so none was searched for. The atoms and the cell relaxed along the normal, keeping the threefold symmetry. The plane waves faded out smoothly about a cutoff of 540 eV, with Gaussian smearing of 0.01 eV, and energies are taken to zero width. It was relaxed on 10×10×1 k-points, and its energy is on 17×17×1. The DFT code's search for lower electronic states ran on each final structure, and included magnetic ones. HSE06, PBEsol and LDA repeated it as single points on r²SCAN's structures, at 510, 510 and 510 eV. The structures were scaled by 1.000 for PBEsol and 0.990 for LDA, which brings the pure host to that functional's own volume. HSE06 took the coarser mesh, and its energies add r²SCAN's change from that to the finer one. TASK gave band edges alone. There is no spin–orbit coupling, and no vibration or temperature. Neighbours are listed out to 2.00 Å, or to 1.22 times the nearest one's distance if that is more.", "known_errors": "Against measured intrinsic, I2 and single Shockley faults in 20 semiconductors, the median error was 10% (6 mJ/m²) in r²SCAN, 11% in HSE06, 18% in PBEsol and 29% in LDA. r²SCAN missed by a factor of 1.7 to 4.6 in ZnO, where it was low, and in GaN, InN, BeO, ZnS and ZnSe, where it was high. Other stackings' energies weren't checked. Cells half as long again moved 14 faults' energies by 1.2 mJ/m² (0.5%) on average, and at most by 9 (2.5%).", "fault_energy_mJ_per_m2": {"r2SCAN": 115, "HSE06": 133, "PBEsol": 108, "LDA": 101}, "agreement": "The methods agree on the sign. They span 32, or 28% of their mean size.", "band_edges": {"about": "These are one-electron levels of the repeated cell, with no exciton. Each shift is from the perfect crystal's edge, aligned by the atoms' potentials midway between faults, and a narrowing over the gap means that the bands overlap. r²SCAN looked for the edges at the crystal's valleys and along lines of the plane's zone, and the other functionals took its best k-points, which are in the cell's first two reciprocal vectors. A share is a level's within 7 Å of a fault's middle, where 26% of the atoms lie. A level that the fault binds weakly or repels depends on the faults' spacing, and on the field that their steps of potential leave between them. A shift away from the gap comes from the repetition, and a lone fault has none. Against 12 measured falls of an exciton's energy at stacking faults, HSE06's narrowing had a median error of 23% (0.03 eV). It was within 15% for six of seven faults in 4H-SiC and 78% too large for the (4,1) fault, and 31 to 52% too small in GaN, ZnO and GaAs. Other boundaries' levels weren't checked. Cells half as long again moved five narrowings by 0.02 eV (14%) on average, and more than doubled 3C-SiC's, which is polar.", "HSE06": {"perfect_gap_eV": 9.564, "narrowing_eV": 0.447, "last_filled_level": {"shift_eV": 0.058, "share_near_a_fault": 0.42, "k_in_the_plane": [0.0, 0.0]}, "first_empty_level": {"shift_eV": -0.389, "share_near_a_fault": 0.99, "k_in_the_plane": [0.5, 0.0]}}, "r2SCAN": {"perfect_gap_eV": 8.557, "narrowing_eV": 0.351, "last_filled_level": {"shift_eV": 0.065, "share_near_a_fault": 0.43, "k_in_the_plane": [0.0, 0.0]}, "first_empty_level": {"shift_eV": -0.285, "share_near_a_fault": 0.99, "k_in_the_plane": [0.5, 0.0]}}, "TASK": {"perfect_gap_eV": 9.925, "narrowing_eV": 0.393, "last_filled_level": {"shift_eV": 0.072, "share_near_a_fault": 0.45, "k_in_the_plane": [0.0, 0.0]}, "first_empty_level": {"shift_eV": -0.321, "share_near_a_fault": 0.99, "k_in_the_plane": [0.5, 0.0]}}, "agreement_on_the_narrowing": "The methods agree on the sign. They span 0.096, or 24% of their mean size."}, "rise_in_an_electron's_potential_energy_across_the_fault_towards_the_cation_face_eV": {"r2SCAN": -0.401, "HSE06": -0.398, "PBEsol": -0.405, "LDA": -0.407}, "at_the_fault_r2SCAN": {"energy_for_each_cell_of_the_plane_meV": 44.9, "area_of_that_cell_ang2": 6.27, "on_the_coarser_mesh_mJ_per_m2": 115, "expansion_along_the_normal_ang": 0.02, "before_relaxing_mJ_per_m2": 117, "layers_by_cubic_or_hexagonal_stacking": "hhhhhhhhhhccchhhhhhhhhh", "nearest_inequivalent_atoms": [{"element": "Be", "height_ang": -5.2, "stacking": "hexagonal", "neighbours_ang": "3 O at 1.643, 1 O at 1.649", "bader_charge_e": 1.76}, {"element": "O", "height_ang": -3.55, "stacking": "hexagonal", "neighbours_ang": "3 Be at 1.643, 1 Be at 1.649", "bader_charge_e": -1.76}, {"element": "Be", "height_ang": -3.02, "stacking": "cubic", "neighbours_ang": "3 O at 1.643, 1 O at 1.654", "bader_charge_e": 1.76}, {"element": "O", "height_ang": -1.37, "stacking": "cubic", "neighbours_ang": "3 Be at 1.644, 1 Be at 1.654", "bader_charge_e": -1.76}, {"element": "Be", "height_ang": -0.83, "stacking": "cubic", "neighbours_ang": "3 O at 1.644, 1 O at 1.653", "bader_charge_e": 1.76}, {"element": "O", "height_ang": 0.82, "stacking": "cubic", "neighbours_ang": "3 Be at 1.644, 1 Be at 1.653", "bader_charge_e": -1.76}, {"element": "Be", "height_ang": 1.36, "stacking": "cubic", "neighbours_ang": "3 O at 1.644, 1 O at 1.653", "bader_charge_e": 1.76}, {"element": "O", "height_ang": 3.02, "stacking": "cubic", "neighbours_ang": "3 Be at 1.645, 1 Be at 1.653", "bader_charge_e": -1.76}, {"element": "Be", "height_ang": 3.55, "stacking": "hexagonal", "neighbours_ang": "4 O at 1.646", "bader_charge_e": 1.76}, {"element": "O", "height_ang": 5.2, "stacking": "hexagonal", "neighbours_ang": "3 Be at 1.643, 1 Be at 1.649", "bader_charge_e": -1.76}]}, "perfect_crystal_r2SCAN": {"space_group": "P6_3mc (186)", "unstrained_cell_to_which_the_indices_refer": {"a_ang": 2.691, "b_ang": 2.691, "c_ang": 4.371, "alpha": 90.0, "beta": 90.0, "gamma": 120.0}, "bulk_modulus_at_fixed_shape_and_sites_GPa": 225, "unstrained_gap_eV": 8.56, "atoms": [{"element": "O", "neighbours_ang": "3 Be at 1.643, 1 Be at 1.651", "bader_charge_e": -1.76}, {"element": "Be", "neighbours_ang": "3 O at 1.643, 1 O at 1.651", "bader_charge_e": 1.76}]}, "structure_r2SCAN": {"space_group": "P3m1 (156)", "cell_ang": [[2.691, 0.0, 0.0], [1.345, 2.33, 0.0], [0.0, 0.0, 50.283]], "atoms_ang": ["Be 0.000 0.000 -0.009", "O 0.000 0.000 1.641", "Be 2.691 1.554 2.177", "O 2.691 1.554 3.826", "Be 0.000 0.000 4.362", "O 0.000 0.000 6.012", "Be 2.691 1.554 6.548", "O 2.691 1.554 8.197", "Be 0.000 0.000 8.733", "O 0.000 0.000 10.383", "Be 2.691 1.554 10.919", "O 2.691 1.554 12.568", "Be 0.000 0.000 13.104", "O 0.000 0.000 14.754", "Be 2.691 1.554 15.290", "O 2.691 1.554 16.939", "Be 0.000 0.000 17.475", "O 0.000 0.000 19.125", "Be 2.691 1.554 19.661", "O 2.691 1.554 21.310", "Be 0.000 0.000 21.844", "O 0.000 0.000 23.498", "Be 1.345 0.777 24.036", "O 1.345 0.777 25.689", "Be 2.691 1.554 26.227", "O 2.691 1.554 27.880", "Be 0.000 0.000 28.419", "O 0.000 0.000 30.068", "Be 2.691 1.554 30.604", "O 2.691 1.554 32.254", "Be 0.000 0.000 32.790", "O 0.000 0.000 34.439", "Be 2.691 1.554 34.975", "O 2.691 1.554 36.625", "Be 0.000 0.000 37.161", "O 0.000 0.000 38.810", "Be 2.691 1.554 39.346", "O 2.691 1.554 40.996", "Be 0.000 0.000 41.532", "O 0.000 0.000 43.181", "Be 2.691 1.554 43.717", "O 2.691 1.554 45.367", "Be 0.000 0.000 45.903", "O 0.000 0.000 47.552", "Be 2.691 1.554 48.088", "O 2.691 1.554 49.738"]}, "run_times": ["r²SCAN relaxation of the perfect crystal, in the DFT code (4 atoms): 10 s on 8 vCPUs (AMD EPYC).", "r²SCAN relaxation of a fault, with single points of it and of the perfect crystal, in the DFT code (46 atoms): 299 s on 16 vCPUs (Intel Xeon).", "HSE06 single points on r²SCAN's structures, in the DFT code (46 atoms): 765 s on 16 vCPUs (Intel Xeon Platinum 8259CL).", "PBEsol search for the perfect crystal's volume, in the DFT code (4 atoms): 4 s on 8 vCPUs (AMD EPYC).", "PBEsol single points on r²SCAN's structures, in the DFT code (46 atoms): 55 s on 16 vCPUs (Intel Xeon 6975P-C).", "LDA search for the perfect crystal's volume, in the DFT code (4 atoms): 4 s on 8 vCPUs (AMD EPYC).", "LDA single points on r²SCAN's structures, in the DFT code (46 atoms): 44 s on 16 vCPUs (AMD EPYC 9755).", "TASK single points on r²SCAN's structures, in the DFT code (46 atoms): 74 s on 16 vCPUs (Intel Xeon 6975P-C)."]}